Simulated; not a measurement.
{"formula": "C2H12Br4HgN6", "space_group": "C2/c", "property": "effective masses", "method": {"name": "r²SCAN+rVV10 without spin–orbit coupling or phonons, as the bare bands' conductivity masses, averaged over each edge's carriers at 300 K", "program": "The DFT code and BoltzTraP2 26.3.1"}, "notes": ["A carrier's mass is the harmonic mean over directions.", "The distance to the next band is the least at one k-point, among the states within 0.1 eV of the edge.", "A density-of-states mass gives the effective density of states at 300 K, and can lie under the conductivity mass where a band isn't parabolic.", "Spin–orbit coupling on its heavy atoms can change the masses markedly.", "The remaining notes are on the crystal's structure and ground state.", "In a crystal of molecules, the gap in r²SCAN+rVV10 was typically 35 to 45% narrower than by G₀W₀ in our tests."], "caution": "Some of these results are doubtful; see the notes after them.", "values": {"electron_mass_mₑ": 1.0, "electron_masses_by_direction_mₑ": {"at 8° from [10−1]": 0.99, "along b": 1.0, "at 21° from the normal to the bc plane": 1.1}, "electron_density_of_states_mass_mₑ": 0.95, "effective_density_of_conduction_states_at_300_K_per_cm3": 2.3e+19, "conduction_bottom_at": "Γ", "distance_to_the_next_conduction_band_eV": 0.2, "hole_mass_mₑ": 5.0, "hole_masses_by_direction_mₑ": {"along b": 3.6, "at 12° from a": 4.8, "at 12° from the normal to the ab plane": 9.3}, "hole_density_of_states_mass_mₑ": 4.1, "effective_density_of_valence_states_at_300_K_per_cm3": 2.1e+20, "valence_top_at": "Γ", "distance_to_the_next_valence_band_eV": 0.0}, "structure": {"cell": {"a": 10.038, "b": 11.022, "c": 13.017, "beta": 112.59}, "sites": [["Hg", "4e", 0, 0.2042, 0.25], ["C", "8f", 0.0573, 0.3236, 0.8989], ["N", "8f", 0.0482, 0.3768, 0.5796], ["N", "8f", 0.0811, 0.2055, 0.9165], ["N", "8f", 0.1424, 0.3887, 0.863], ["H", "8f", 0.013, 0.1539, 0.9386], ["H", "8f", 0.0788, 0.4627, 0.606], ["H", "8f", 0.1192, 0.3255, 0.5607], ["H", "8f", 0.1301, 0.479, 0.8501], ["H", "8f", 0.1528, 0.163, 0.8915], ["H", "8f", 0.2222, 0.3471, 0.8472], ["Br", "8f", 0.1241, 0.0999, 0.4408], ["Br", "8f", 0.1961, 0.359, 0.2258]], "relaxed_in": "r²SCAN+rVV10", "starting_structure": "a measured one from the Crystallography Open Database"}, "ground_state": {"method": "r²SCAN+rVV10", "program": "dft", "energy_above_hull_meV_per_atom": 37, "magnetic_order": "none"}, "notes_on_the_results": {"on_the_method": {"known_error": "We have no test on crystals of molecules or on bands as narrow as its holes', whose masses depend strongly on the functional, and whose real carriers often hop as small polarons."}}, "run_times": {"this_property": ["r²SCAN+rVV10 single point with band energies, 6 runs (50 atoms, 12 k-points): from 9 s (bands at 32 k-points) to 54 s (bands at 320 k-points) on 16 vCPUs, summing to 3.0 min.", "BoltzTraP2, band interpolation and Boltzmann transport (50 atoms, 10 bands, 395 irreducible k-points): 10 s on 4 vCPUs (AMD EPYC).", "Together these used 49 vCPU-minutes."]}}